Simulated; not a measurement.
{"series": "A film of tetragonal (P4mm) BaTiO₃ (001), 13 cation planes thick, at the polar bulk's lattice, between Pt(001) electrodes", "what_changes": "the film's endings", "about": "These values are gathered from the members' own records, and the series may have further members that aren't given here. A pair of members is compared in the methods that have both. The methods disagree on it if two put it in opposite orders, each by more than any stated margin, and it's otherwise too close to tell if one is within that margin. Signs are counted likewise. A percentage is null where the mean size is within the margin. Agreement between methods doesn't show that they're right.", "quantities": [{"quantity": "the electron barrier at the top electrode, with the polarisation pointing towards it, with HSE06's band edges, in eV", "methods_and_checks": ["Each is a shorted, periodic stack at 0 K, relaxed in r²SCAN+rVV10 in VASP from one domain, with interfaces that the learned potential PET-MAD proposed. The other methods are single points on that structure. The electrodes are strained onto the film, by amounts and in cells that can differ between members. An alloy is one ordered arrangement. A stack with an electrode of pure Fe, Co or Ni has collinear spin, and any other has no spin, even if it's magnetic. A barrier is the distance from the Fermi level to the film's band edge, extrapolated to its outermost cations along the straight line of the electrostatic potential at its middle's atoms, whose slope is the field. In a polar (001) fluorite that line is fitted with a tail from each face, which falls to 31% a plane, so its field is the one that the middle would have without the faces' distortions. The values with HSE06's edges are r²SCAN+rVV10's, moved by HSE06's shift of the edge in the film's bulk, so for one bulk their changes are r²SCAN+rVV10's own. These ideal interfaces miss our marks against measured ones, which are rough, oxidised and full of defects. Our 52 barriers with HSE06's edges are a mean of 0.6 eV (28%) off, counting three that we couldn't calculate as wholly wrong, and their changes between electrodes 0.47 eV (94%), with 71% of signs right. In GaN the Fermi level always came out too near the valence band, by up to 1.2 eV. In our own tests, HSE06 in the whole stack differed from its edges alone by a mean of 0.15 eV, and by up to 0.7 (25%). An electrode twice as thick moved two stacks' barriers by up to 0.07 eV (3%), and Quantum ESPRESSO matched VASP's PBEsol barriers to a mean of 0.01 eV (under 1%). Faces of nearly the same energy can have very different barriers, and the search can miss a lower one. Between HfO₂, Hf₀.₅Zr₀.₅O₂ and ZrO₂ on one electrode, beyond the usual shift between those films, 30% of the barriers differed by over 0.25 eV (14% of their mean), and the worst by 2.5 eV, which can reverse the change on switching. So such a difference may come from the face that was found, and not from the film or electrode."]}, {"quantity": "the electron barrier at the top electrode, with the polarisation pointing towards it, in eV", "methods_and_checks": ["Each is a shorted, periodic stack at 0 K, relaxed in r²SCAN+rVV10 in VASP from one domain, with interfaces that the learned potential PET-MAD proposed. The other methods are single points on that structure. The electrodes are strained onto the film, by amounts and in cells that can differ between members. An alloy is one ordered arrangement. A stack with an electrode of pure Fe, Co or Ni has collinear spin, and any other has no spin, even if it's magnetic. A barrier is the distance from the Fermi level to the film's band edge, extrapolated to its outermost cations along the straight line of the electrostatic potential at its middle's atoms, whose slope is the field. In a polar (001) fluorite that line is fitted with a tail from each face, which falls to 31% a plane, so its field is the one that the middle would have without the faces' distortions. These ideal interfaces miss our marks against measured ones, which are rough, oxidised and full of defects. Our 52 barriers with HSE06's edges are a mean of 0.6 eV (28%) off, counting three that we couldn't calculate as wholly wrong, and their changes between electrodes 0.47 eV (94%), with 71% of signs right. In GaN the Fermi level always came out too near the valence band, by up to 1.2 eV. In our own tests, HSE06 in the whole stack differed from its edges alone by a mean of 0.15 eV, and by up to 0.7 (25%). An electrode twice as thick moved two stacks' barriers by up to 0.07 eV (3%), and Quantum ESPRESSO matched VASP's PBEsol barriers to a mean of 0.01 eV (under 1%). Faces of nearly the same energy can have very different barriers, and the search can miss a lower one. Between HfO₂, Hf₀.₅Zr₀.₅O₂ and ZrO₂ on one electrode, beyond the usual shift between those films, 30% of the barriers differed by over 0.25 eV (14% of their mean), and the worst by 2.5 eV, which can reverse the change on switching. So such a difference may come from the face that was found, and not from the film or electrode."], "members": [{"member": "ending in BaO", "r²SCAN+rVV10": 1.02, "PBEsol": 0.84, "LDA": 0.75, "RPBE": 0.87, "TASK": 1.23}, {"member": "ending in TiO₂", "note": "It has doubts on the k-mesh. ", "r²SCAN+rVV10": -0.27, "PBEsol": -0.28, "LDA": -0.28, "RPBE": -0.27, "TASK": -0.27}], "agreement": {"margin": 0.05, "all methods": {"on_each_member's_sign": {"agree": 2, "disagree": 0}, "on_each_pair's_order": {"agree": 1, "disagree": 0}}, "PBEsol against r²SCAN+rVV10": {"on_each_member's_sign": {"agree": 2, "disagree": 0}, "on_each_pair's_order": {"agree": 1, "disagree": 0}, "mean_difference": -0.095, "mean_absolute_difference_as_percent_of_the_mean_size": 14.7, "mean_absolute_difference_in_changes_between_members_as_percent_of_their_mean_size": 13.2}, "LDA against r²SCAN+rVV10": {"on_each_member's_sign": {"agree": 2, "disagree": 0}, "on_each_pair's_order": {"agree": 1, "disagree": 0}, "mean_difference": -0.14, "mean_absolute_difference_as_percent_of_the_mean_size": 21.7, "mean_absolute_difference_in_changes_between_members_as_percent_of_their_mean_size": 20.2}, "RPBE against r²SCAN+rVV10": {"on_each_member's_sign": {"agree": 2, "disagree": 0}, "on_each_pair's_order": {"agree": 1, "disagree": 0}, "mean_difference": -0.075, "mean_absolute_difference_as_percent_of_the_mean_size": 11.6, "mean_absolute_difference_in_changes_between_members_as_percent_of_their_mean_size": 11.6}, "TASK against r²SCAN+rVV10": {"on_each_member's_sign": {"agree": 2, "disagree": 0}, "on_each_pair's_order": {"agree": 1, "disagree": 0}, "mean_difference": 0.105, "mean_absolute_difference_as_percent_of_the_mean_size": 16.3, "mean_absolute_difference_in_changes_between_members_as_percent_of_their_mean_size": 16.3}}}, {"quantity": "the electron barrier at the top electrode, with the polarisation pointing away from it, with HSE06's band edges, in eV", "methods_and_checks": ["Each is a shorted, periodic stack at 0 K, relaxed in r²SCAN+rVV10 in VASP from one domain, with interfaces that the learned potential PET-MAD proposed. The other methods are single points on that structure. The electrodes are strained onto the film, by amounts and in cells that can differ between members. An alloy is one ordered arrangement. A stack with an electrode of pure Fe, Co or Ni has collinear spin, and any other has no spin, even if it's magnetic. A barrier is the distance from the Fermi level to the film's band edge, extrapolated to its outermost cations along the straight line of the electrostatic potential at its middle's atoms, whose slope is the field. In a polar (001) fluorite that line is fitted with a tail from each face, which falls to 31% a plane, so its field is the one that the middle would have without the faces' distortions. The values with HSE06's edges are r²SCAN+rVV10's, moved by HSE06's shift of the edge in the film's bulk, so for one bulk their changes are r²SCAN+rVV10's own. These ideal interfaces miss our marks against measured ones, which are rough, oxidised and full of defects. Our 52 barriers with HSE06's edges are a mean of 0.6 eV (28%) off, counting three that we couldn't calculate as wholly wrong, and their changes between electrodes 0.47 eV (94%), with 71% of signs right. In GaN the Fermi level always came out too near the valence band, by up to 1.2 eV. In our own tests, HSE06 in the whole stack differed from its edges alone by a mean of 0.15 eV, and by up to 0.7 (25%). An electrode twice as thick moved two stacks' barriers by up to 0.07 eV (3%), and Quantum ESPRESSO matched VASP's PBEsol barriers to a mean of 0.01 eV (under 1%). Faces of nearly the same energy can have very different barriers, and the search can miss a lower one. Between HfO₂, Hf₀.₅Zr₀.₅O₂ and ZrO₂ on one electrode, beyond the usual shift between those films, 30% of the barriers differed by over 0.25 eV (14% of their mean), and the worst by 2.5 eV, which can reverse the change on switching. So such a difference may come from the face that was found, and not from the film or electrode."], "members": [{"member": "ending in BaO", "HSE06's edges on r²SCAN+rVV10's line-up": 0.98}, {"member": "ending in TiO₂", "note": "It has doubts on the k-mesh. ", "HSE06's edges on r²SCAN+rVV10's line-up": 0.62}]}, {"quantity": "the electron barrier at the top electrode, with the polarisation pointing away from it, in eV", "methods_and_checks": ["Each is a shorted, periodic stack at 0 K, relaxed in r²SCAN+rVV10 in VASP from one domain, with interfaces that the learned potential PET-MAD proposed. The other methods are single points on that structure. The electrodes are strained onto the film, by amounts and in cells that can differ between members. An alloy is one ordered arrangement. A stack with an electrode of pure Fe, Co or Ni has collinear spin, and any other has no spin, even if it's magnetic. A barrier is the distance from the Fermi level to the film's band edge, extrapolated to its outermost cations along the straight line of the electrostatic potential at its middle's atoms, whose slope is the field. In a polar (001) fluorite that line is fitted with a tail from each face, which falls to 31% a plane, so its field is the one that the middle would have without the faces' distortions. These ideal interfaces miss our marks against measured ones, which are rough, oxidised and full of defects. Our 52 barriers with HSE06's edges are a mean of 0.6 eV (28%) off, counting three that we couldn't calculate as wholly wrong, and their changes between electrodes 0.47 eV (94%), with 71% of signs right. In GaN the Fermi level always came out too near the valence band, by up to 1.2 eV. In our own tests, HSE06 in the whole stack differed from its edges alone by a mean of 0.15 eV, and by up to 0.7 (25%). An electrode twice as thick moved two stacks' barriers by up to 0.07 eV (3%), and Quantum ESPRESSO matched VASP's PBEsol barriers to a mean of 0.01 eV (under 1%). Faces of nearly the same energy can have very different barriers, and the search can miss a lower one. Between HfO₂, Hf₀.₅Zr₀.₅O₂ and ZrO₂ on one electrode, beyond the usual shift between those films, 30% of the barriers differed by over 0.25 eV (14% of their mean), and the worst by 2.5 eV, which can reverse the change on switching. So such a difference may come from the face that was found, and not from the film or electrode."], "members": [{"member": "ending in BaO", "r²SCAN+rVV10": 0.59, "PBEsol": 0.46, "TASK": 0.76}, {"member": "ending in TiO₂", "note": "It has doubts on the k-mesh. ", "r²SCAN+rVV10": 0.23, "PBEsol": 0.15, "LDA": 0.14, "RPBE": 0.17, "TASK": 0.32}]}, {"quantity": "the upward polarisation in the film's middle, as a share of the bulk's at the same strain, after relaxing from the upward state", "methods_and_checks": ["Each is a shorted, periodic stack at 0 K, relaxed in r²SCAN+rVV10 in VASP from one domain, with interfaces that the learned potential PET-MAD proposed. The other methods are single points on that structure. The electrodes are strained onto the film, by amounts and in cells that can differ between members. An alloy is one ordered arrangement. A stack with an electrode of pure Fe, Co or Ni has collinear spin, and any other has no spin, even if it's magnetic. The barriers' changes on switching also miss our mark. Eight are a mean of 0.7 eV (130%) from measured ones, which is worse than guessing no change. SrRuO₃'s screening length on BaTiO₃ is 2.1 and 3.4 times two measured ones. An electrode twice as thick moved two stacks' changes by 0.05 eV (14 and 10%). Faces of nearly the same energy can have very different barriers, and the search can miss a lower one. Between HfO₂, Hf₀.₅Zr₀.₅O₂ and ZrO₂ on one electrode, beyond the usual shift between those films, 30% of the barriers differed by over 0.25 eV (14% of their mean), and the worst by 2.5 eV, which can reverse the change on switching. So such a difference may come from the face that was found, and not from the film or electrode."], "members": [{"member": "ending in BaO", "r²SCAN+rVV10": 1.14}, {"member": "ending in TiO₂", "note": "It has doubts on the k-mesh. ", "r²SCAN+rVV10": 0.59}]}, {"quantity": "the top electrode's electron barrier with the polarisation pointing away from it, less that with it pointing towards it, in eV", "methods_and_checks": ["Each is a shorted, periodic stack at 0 K, relaxed in r²SCAN+rVV10 in VASP from one domain, with interfaces that the learned potential PET-MAD proposed. The other methods are single points on that structure. The electrodes are strained onto the film, by amounts and in cells that can differ between members. An alloy is one ordered arrangement. A stack with an electrode of pure Fe, Co or Ni has collinear spin, and any other has no spin, even if it's magnetic. A barrier is the distance from the Fermi level to the film's band edge, extrapolated to its outermost cations along the straight line of the electrostatic potential at its middle's atoms, whose slope is the field. In a polar (001) fluorite that line is fitted with a tail from each face, which falls to 31% a plane, so its field is the one that the middle would have without the faces' distortions. A cubic electrode on a perovskite starts from one registry in both polarities, and otherwise each polarity has its own lowest interfaces. A change in their bonding can outweigh the imperfect screening, and reverse the sign. The barriers' changes on switching also miss our mark. Eight are a mean of 0.7 eV (130%) from measured ones, which is worse than guessing no change. SrRuO₃'s screening length on BaTiO₃ is 2.1 and 3.4 times two measured ones. An electrode twice as thick moved two stacks' changes by 0.05 eV (14 and 10%). Faces of nearly the same energy can have very different barriers, and the search can miss a lower one. Between HfO₂, Hf₀.₅Zr₀.₅O₂ and ZrO₂ on one electrode, beyond the usual shift between those films, 30% of the barriers differed by over 0.25 eV (14% of their mean), and the worst by 2.5 eV, which can reverse the change on switching. So such a difference may come from the face that was found, and not from the film or electrode."]}, {"quantity": "the top electrode's effective screening length, in Å", "methods_and_checks": ["Each is a shorted, periodic stack at 0 K, relaxed in r²SCAN+rVV10 in VASP from one domain, with interfaces that the learned potential PET-MAD proposed. The other methods are single points on that structure. The electrodes are strained onto the film, by amounts and in cells that can differ between members. An alloy is one ordered arrangement. A stack with an electrode of pure Fe, Co or Ni has collinear spin, and any other has no spin, even if it's magnetic. A barrier is the distance from the Fermi level to the film's band edge, extrapolated to its outermost cations along the straight line of the electrostatic potential at its middle's atoms, whose slope is the field. In a polar (001) fluorite that line is fitted with a tail from each face, which falls to 31% a plane, so its field is the one that the middle would have without the faces' distortions. The effective screening length is ε₀ times the barrier's change on switching, over the displacement field's. A cubic electrode on a perovskite starts from one registry in both polarities, and otherwise each polarity has its own lowest interfaces. A change in their bonding can outweigh the imperfect screening, and reverse the sign. The barriers' changes on switching also miss our mark. Eight are a mean of 0.7 eV (130%) from measured ones, which is worse than guessing no change. SrRuO₃'s screening length on BaTiO₃ is 2.1 and 3.4 times two measured ones. An electrode twice as thick moved two stacks' changes by 0.05 eV (14 and 10%). Faces of nearly the same energy can have very different barriers, and the search can miss a lower one. Between HfO₂, Hf₀.₅Zr₀.₅O₂ and ZrO₂ on one electrode, beyond the usual shift between those films, 30% of the barriers differed by over 0.25 eV (14% of their mean), and the worst by 2.5 eV, which can reverse the change on switching. So such a difference may come from the face that was found, and not from the film or electrode."]}, {"quantity": "the field along the polarisation, in MV/cm", "methods_and_checks": ["Each is a shorted, periodic stack at 0 K, relaxed in r²SCAN+rVV10 in VASP from one domain, with interfaces that the learned potential PET-MAD proposed. The other methods are single points on that structure. The electrodes are strained onto the film, by amounts and in cells that can differ between members. An alloy is one ordered arrangement. A stack with an electrode of pure Fe, Co or Ni has collinear spin, and any other has no spin, even if it's magnetic. A barrier is the distance from the Fermi level to the film's band edge, extrapolated to its outermost cations along the straight line of the electrostatic potential at its middle's atoms, whose slope is the field. In a polar (001) fluorite that line is fitted with a tail from each face, which falls to 31% a plane, so its field is the one that the middle would have without the faces' distortions. A cubic electrode on a perovskite starts from one registry in both polarities, and otherwise each polarity has its own lowest interfaces. A change in their bonding can outweigh the imperfect screening, and reverse the sign. The barriers' changes on switching also miss our mark. Eight are a mean of 0.7 eV (130%) from measured ones, which is worse than guessing no change. SrRuO₃'s screening length on BaTiO₃ is 2.1 and 3.4 times two measured ones. An electrode twice as thick moved two stacks' changes by 0.05 eV (14 and 10%). Faces of nearly the same energy can have very different barriers, and the search can miss a lower one. Between HfO₂, Hf₀.₅Zr₀.₅O₂ and ZrO₂ on one electrode, beyond the usual shift between those films, 30% of the barriers differed by over 0.25 eV (14% of their mean), and the worst by 2.5 eV, which can reverse the change on switching. So such a difference may come from the face that was found, and not from the film or electrode."]}]}